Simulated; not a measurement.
{"formula": "RbMgMoF6", "space_group": "Imma", "property": "a calculation that gave no result", "of": {"calculation": "magnetocrystalline anisotropy", "settings": {"functional": "r2SCAN", "self-consistent": false}}, "method": {"name": "magnetocrystalline anisotropy, for the crystal as relaxed in r²SCAN+U (U = 2.7 eV on Mo)", "program": "dft"}, "notes": ["The remaining notes are on the crystal's structure and ground state.", "The gap in r²SCAN+U may be too narrow, but a U on Mo or W can also open a gap in a crystal that is really a metal.", "r²SCAN+U can choose the wrong magnetic order, or give one to a crystal that really has none."], "caution": "The crystal's structure or ground state is in some doubt; see the notes after the results.", "structure": {"cell": {"a": 7.36, "b": 7.525, "c": 10.538}, "sites": [["Rb", "4e", 0, 0.25, 0.5719], ["Mg", "4c", 0.25, 0.25, 0.25], ["Mo", "4a", 0, 0, 0], ["F", "4e", 0, 0.25, 0.2982], ["F", "4e", 0, 0.25, 0.9146], ["F", "16j", 0.2121, 0.0627, 0.1181]], "relaxed_in": "r²SCAN+U (U = 2.7 eV on Mo)", "starting_structure": "a calculated one from the Alexandria database"}, "ground_state": {"method": "r²SCAN+U", "program": "dft", "energy_above_hull_meV_per_atom": 0, "magnetic_order": "ferromagnetic", "kind_of_order_is_decided_in_this_method": false}, "notes_on_the_results": {"notes": ["The anisotropy is not settled, since the spins' response to spin–orbit coupling could not be solved in second variation. Self-consistent runs, which don't need that response, weren't made.", "The remaining notes are on the crystal's structure and ground state.", "The magnetic order is undecided, since the lowest states are too close to rank with confidence.", "The gap depends on the order: in r²SCAN+U and on the same k-points, another state, with opposed spins and no net moment, has a gap that is 0.05 eV wider."]}, "run_times": {"this_calculation": ["r²SCAN single point with force-theorem magnetic anisotropy, stopped by an error (18 atoms, 3×3×3 k-mesh, spin-polarised): 13 s on 16 vCPUs (Intel Xeon).", "r²SCAN single point (18 atoms, 3×3×3 k-mesh, spin-polarised): 37 s on 4 vCPUs (Intel Xeon).", "pymatgen, Ewald sums of magnetic dipoles: 1 s on 4 vCPUs (Intel Xeon).", "Together these used 6.0 vCPU-minutes."]}}